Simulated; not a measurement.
{"property": "core-level binding energies and their shifts (XPS)", "molecule": "triazole", "molecule_name": "1,2,4-triazole", "structure_from": "One conformer of a single free molecule, which r²SCAN+rVV10 in our DFT code relaxed from the learned potential OrbMol's. Some such vapours are largely dimers, and some of these compounds may never have been made.", "series": ["Core levels of aromatic rings, as free molecules, changing the ring"], "definition": "A binding energy is the energy that takes one electron out of that atom's core shell, with the other electrons relaxed and the nuclei held, as in the main line of an X-ray photoelectron spectrum (XPS). It counts from the vacuum level. A shift is this line less the other, so that a positive one is a higher binding energy. Its initial-state part is the change in the depth of the shell's Kohn–Sham level without a hole, and its final-state part is the rest, which is negative where the hole is better screened. Satellites, multiplets and vibrations are left out.", "method": "Plane-wave PAW DFT in VASP 6.6.1, in r²SCAN, HSE06, RPBE and PBEsol, all on that one structure, with a cutoff of 450 eV, real-space projectors, Gaussian smearing of 0.05 eV and a cube 15 Å wide, with the Coulomb kernel cut off. The PAW files are C, N_GW and H. Each energy is the difference of two self-consistent total energies, with and without the hole (ΔSCF). The hole is spherical and has no spin, and the rest of the core is frozen. The runs have no spin. The electron leaves the molecule. With a hole the bands' fillings are held, with few or no empty bands, so VASP's warnings of too few bands and of their order are expected. The energy is minimised until a step gains under 3 meV, or for at most 40 steps (twice, if those still gain over 30), in PBEsol from the ground state's orbitals, and then in each other functional from the last one's. That aims at the state which grows out of the ground state, though where the hole pulls an empty level down, electrons can drift into it. Charges are Bader's, from critic2, and count the hole's own. They're only a rough guide to a shift, since a hole makes its atom's basin swell, and the border between two atoms of one element moves easily.", "scale": "The calculation gives only differences, so each functional is made to match one measured line of each element, which no shift depends on: C 1s at 290.84 eV in CH4 gas (as given by Wang and Chong, 2025); N 1s at 405.52 eV in NH3 gas (as given by Jana and Herbert, 2023).", "known_errors": "Our lab check was on free molecules. r²SCAN missed 90 measured shifts between two gases or two atoms of one by 0.14 eV on average, or 7% of their mean size (HSE06 by 0.16 eV, RPBE by 0.21 eV and PBEsol by 0.17 eV), and by 0.8 at most, and had the right sign in 86 of the 86 of 0.2 eV or more. That met our own marks. On the molecules by which we chose the PAW files, r²SCAN's shifts differed on average from those of all-electron PySCF, whose whole core relaxes, by 0.05 eV for C (1%; 10 molecules; 0.03 eV in the final-state part alone) and 0.04 eV for N (1%; 8 molecules; 0.02 eV in the final-state part alone). A line also depends on its structure: bonds 0.02 Å shorter moved one molecule's Hf 4f by 0.22 eV.", "second_code": "PySCF repeated the shifts on the same structures, also with a spherical hole that has no spin, but always in the line's own shell, and with the whole core relaxed. Its r²SCAN has all electrons, scalar relativity (X2C), and Dyall's triple-zeta basis, with its core functions on the hole's atom. That missed 84 of our check's measured shifts by 0.14 eV on average, or 7%, where VASP's r²SCAN missed them by 0.13. Its CCSD(T) correlates the valence of a Hartree–Fock state, in which our own script holds the hole as a fixed potential. It has no relativity, and def2-TZVP, which is uncontracted on the hole's atom. That missed 59 of our check's measured shifts by 0.07 eV on average, or 3%, where VASP's r²SCAN missed them by 0.10.", "lines": [{"line": "C 1s", "atom": "C1", "which_is": "C bonded to H and 2 N", "atoms_like_it_with_itself": 1, "bond_lengths_ang": {"H": [1.08], "N": [1.32, 1.36]}, "binding_energy_eV": {"r²SCAN": 292.12, "HSE06": 292.21, "RPBE": 291.97, "PBEsol": 292.16}, "shifts": [{"from": "free CH4's C bonded to 4 H", "eV": {"r²SCAN": 1.28, "HSE06": 1.37, "RPBE": 1.13, "PBEsol": 1.32}, "initial-state_part_in_r²SCAN_eV": 2.02, "final-state_part_in_r²SCAN_eV": -0.74}], "that_shift_in_PySCF": {"eV": {"r²SCAN": 1.26, "CCSD(T)": 1.33}}, "in_r²SCAN": {"bader_charge_without_and_with_the_hole_e": [1.04, -0.21]}}, {"line": "N 1s", "atom": "N2", "which_is": "N bonded to 2 C", "atoms_like_it_with_itself": 1, "bond_lengths_ang": {"C": [1.32, 1.36]}, "binding_energy_eV": {"r²SCAN": 405.01, "HSE06": 405.05, "RPBE": 404.91, "PBEsol": 405.11}, "shifts": [{"from": "free NH3's N bonded to 3 H", "eV": {"r²SCAN": -0.51, "HSE06": -0.47, "RPBE": -0.61, "PBEsol": -0.41}, "initial-state_part_in_r²SCAN_eV": 0.6, "final-state_part_in_r²SCAN_eV": -1.11}], "that_shift_in_PySCF": {"eV": {"r²SCAN": -0.51, "CCSD(T)": -0.48}}, "in_r²SCAN": {"bader_charge_without_and_with_the_hole_e": [-1.25, -1.1]}}, {"line": "C 1s", "atom": "C3", "which_is": "C bonded to H and 2 N", "atoms_like_it_with_itself": 1, "bond_lengths_ang": {"H": [1.08], "N": [1.32, 1.34]}, "binding_energy_eV": {"r²SCAN": 292.76, "HSE06": 292.87, "RPBE": 292.59, "PBEsol": 292.77}, "shifts": [{"from": "free CH4's C bonded to 4 H", "eV": {"r²SCAN": 1.92, "HSE06": 2.03, "RPBE": 1.75, "PBEsol": 1.93}, "initial-state_part_in_r²SCAN_eV": 2.71, "final-state_part_in_r²SCAN_eV": -0.79}], "that_shift_in_PySCF": {"eV": {"r²SCAN": 1.9, "CCSD(T)": 2.01}}, "in_r²SCAN": {"bader_charge_without_and_with_the_hole_e": [1.09, -0.22]}}, {"line": "N 1s", "atom": "N4", "which_is": "N bonded to H, C and N", "atoms_like_it_with_itself": 1, "bond_lengths_ang": {"H": [1.01], "C": [1.34], "N": [1.35]}, "binding_energy_eV": {"r²SCAN": 407.64, "HSE06": 407.68, "RPBE": 407.52, "PBEsol": 407.7}, "shifts": [{"from": "free NH3's N bonded to 3 H", "eV": {"r²SCAN": 2.12, "HSE06": 2.16, "RPBE": 2.0, "PBEsol": 2.18}, "initial-state_part_in_r²SCAN_eV": 3.25, "final-state_part_in_r²SCAN_eV": -1.13}], "that_shift_in_PySCF": {"eV": {"r²SCAN": 2.12, "CCSD(T)": 2.13}}, "in_r²SCAN": {"bader_charge_without_and_with_the_hole_e": [-0.89, -0.96]}}, {"line": "N 1s", "atom": "N5", "which_is": "N bonded to C and N", "atoms_like_it_with_itself": 1, "bond_lengths_ang": {"C": [1.32], "N": [1.35]}, "binding_energy_eV": {"r²SCAN": 405.79, "HSE06": 405.88, "RPBE": 405.7, "PBEsol": 405.91}, "shifts": [{"from": "free NH3's N bonded to 3 H", "eV": {"r²SCAN": 0.27, "HSE06": 0.36, "RPBE": 0.18, "PBEsol": 0.39}, "initial-state_part_in_r²SCAN_eV": 1.48, "final-state_part_in_r²SCAN_eV": -1.21}], "that_shift_in_PySCF": {"eV": {"r²SCAN": 0.28, "CCSD(T)": 0.4}}, "in_r²SCAN": {"bader_charge_without_and_with_the_hole_e": [-0.71, -0.69]}}], "agreement_of_the_functionals": {"shifts_whose_sign_they_agree_on": 5, "shifts_whose_sign_they_disagree_on": 0, "their_mean_span": "0.22 eV, or 18% of the shifts' mean size"}, "structure": {"about": "In Å. The atoms with lines are numbered.", "atoms": ["C1 0.00 0.00 0.00", "N2 -1.02 -0.86 -0.26", "C3 -2.09 -0.11 -0.08", "N4 -1.71 1.14 0.26", "N5 -0.37 1.23 0.32", "H 1.04 -0.28 -0.05", "H -3.11 -0.41 -0.19", "H -2.28 1.95 0.46"]}, "run_times": ["a molecule's ground state and core hole in PySCF, in r²SCAN, 5 runs (8 atoms): 82 to 108 s each on 16 vCPUs (AMD EPYC).", "a molecule's ground state and core hole in PySCF, in CCSD(T), 5 runs (8 atoms): 174 to 270 s each on 16 vCPUs (AMD EPYC, Intel Xeon)."]}